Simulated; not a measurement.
{"formula": "AgAlO2", "space_group": "R-3m", "property": "point defect", "of": {"defect": "interstitial H"}, "method": {"name": "DD-RSH-CAM supercell at one k-point, with the atoms held where r²SCAN left them after a search in PBEsol, and corrected for its size", "program": "VASP 6.6.1, with our DFT code for the band gap and the permittivities, and pydefect 0.10.1 for the correction", "known_error": "Hydrogen's levels were 0.13 eV from measured ones on average in eight semiconductors."}, "notes": ["Charges from +1 to −1 were calculated, in a supercell of 72 atoms whose images lie 9.5 Å apart. There, at one mean-value k-point, away from Γ, VASP relaxed eleven defect structures with PBEsol, and then, with r²SCAN, the best at each charge that the defect held. A relaxation stops, often at its first step in the second functional, once it is predicted to gain under 4 meV more in the first or 8 meV in the second, and that gain is counted. One that runs out of steps may have up to 50 meV left. The size correction (after Kumagai and Oba) uses a static permittivity of 8.1 to 11.0 by axis.", "Only its likeliest places were calculated, so a lower one may have been missed. Only the nearest neighbours are listed, so longer bonds may be left out.", "In our tests on nine oxides of Zn, Cd or main-group metals, DD-RSH-CAM's gap was always wider than the measured one, by 0.7 eV on average. So this gap may be too wide, and levels may lie nearer one edge or both than is given.", "The remaining notes are on the crystal's structure and ground state.", "r²SCAN puts Cu's and Ag's filled d levels too high, so such a compound's gap is typically 0.8 to 1.5 eV too narrow, and can close."], "caution": "Some of these results are doubtful; see the notes after them.", "structure": {"cell": {"a": 2.88, "c": 18.39}, "sites": [["Ag", "3a", 0, 0, 0], ["Al", "3b", 0, 0, 0.5], ["O", "6c", 0, 0, 0.1148]], "relaxed_in": "r²SCAN", "starting_structure": "a calculated one from the Materials Cloud three-dimensional crystals database, as copied in the data set Massive Atomic Diversity"}, "values": {"host_band_gap_eV": 3.49, "stable_charges": null, "transition_levels": [{"charges": "+1/-1", "above_valence_band_eV": null, "below_conduction_band_eV": null}]}, "ground_state": {"method": "r²SCAN", "program": "our DFT code", "energy_above_hull_meV_per_atom": 0, "magnetic_order": "none"}, "notes_on_the_results": {"notes": ["VASP then ran DD-RSH-CAM on two of the defect's structures and on the perfect cell, with the atoms held. Those are the states that were stable in r²SCAN or might become so, and the hybrid hasn't tested any other charge. The valence-band top is the perfect cell's highest level, moved by r²SCAN's step from its k-point to the true top, and the gap of 3.5 eV is DD-RSH-CAM's by our DFT code. DD-RSH-CAM's share of exact exchange falls from 100% at short range to 19% at long range, which is the inverse of the crystal's electronic permittivity, and is half way between at 0.3 Å.", "As the Fermi level rises through the gap, the defect's charge seems to go from +1 to −1. (+1/−1) isn't settled: at a charge of 0, the search for a trapped electron found only one that has at most a quarter of its orbital on any one atom, and whose depth this method can't give. Such a carrier can still be a small polaron that one atom shares with its neighbours. By r²SCAN or r²SCAN+rVV10, with the self-interaction taken out, most that we examined had over two thirds of their orbital on seven atoms. Whatever that state's energy, the charges +1 and −1 cross 3.09 eV above the valence-band top and 0.41 eV below the conduction-band bottom, so the donor level is at least that deep. The charge of −1 may not be stable at all, since the state at a charge of 0 may lie lower.", "Counting from the valence-band top, the study from r²SCAN's energies, in HSE06's gap of 2.8 eV, has (+1/−1) unsettled at 2.32 eV. Not all of that study's levels are settled.", "At a charge of +1, it has 1 O at 0.99 Å. At a charge of −1, it has 3 Ag at 1.78 Å."]}, "run_times": {"this_property": ["Our DFT code, r²SCAN DFPT permittivity and Born charges with their ground state (4 atoms, 256 k-points, 256-point k-mesh for the density and further k-points of its own for the field's response): 8 s on 4 vCPUs (AMD EPYC).", "Our DFT code, RPA@r²SCAN dielectric matrix at one q-point with its ground state (4 atoms, 16 k-points, 395 empty bands, 150 eV screening cutoff): 2 s on 4 vCPUs (AMD EPYC).", "Our DFT code, DD-RSH-CAM single point (4 atoms, 256 k-points): 9 s on 16 vCPUs (AMD EPYC).", "Our DFT code, DD-RSH-CAM's screened stand-in single point with band energies (4 atoms, 256 k-points, bands at 2 k-points): 17 s on 16 vCPUs (AMD EPYC).", "Our DFT code, r²SCAN single point (4 atoms, 256 k-points): 3 s on 4 vCPUs (AMD EPYC).", "Our DFT code, HSE06 single point with band energies (4 atoms, 256 k-points, bands at 2 k-points): 15 s on 16 vCPUs (AMD EPYC).", "Our DFT code, r²SCAN single point with band energies (4 atoms, 400 k-points, bands at 4 k-points): 5 s on 4 vCPUs (AMD EPYC).", "Our DFT code, r²SCAN DFPT Γ-point phonons, permittivity and Born charges with their ground state (4 atoms, 256 k-points, 256-point k-mesh for the density and further k-points of its own for the field's response): 12 s on 4 vCPUs (AMD EPYC).", "pydefect, finite-size charge corrections, 17 runs: 2 to 5 s each on 4 vCPUs, summing to 42 s.", "Its runs, timed or not, include those on the perfect crystal, and the semilocal search for the defect's structures."]}}